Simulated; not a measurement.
{"formula": "La3Ag2Au9", "space_group": "Immm", "property": "electric field gradients and quadrupole couplings", "method": {"name": "r²SCAN", "program": "dft", "known_error": "These runs use's own PAW data, which differ from the ground state's."}, "notes": ["The gradients are for atoms at rest. Vzz is the tensor's principal value of largest size. A coupling is the size of eQVzz/h, for the isotope's tabulated quadrupole moment Q (Stone, IAEA, INDC(NDS)-0833, 2021). A site's number counts its element's sites in the structure's order.", "Spin–orbit coupling is left out, which can move the gradients at and beside Au. In our tests it moved some heavy elements' by next to nothing, and Bi's in Bi₂Se₃ by over half."], "caution": "Some of these results are doubtful; see the notes after them.", "structure": {"cell": {"a": 4.603, "b": 9.717, "c": 13.779}, "sites": [["La", "2a", 0, 0, 0], ["La", "4i", 0, 0, 0.2936], ["Ag", "4h", 0, 0.1818, 0.5], ["Au", "2d", 0.5, 0, 0.5], ["Au", "8l", 0, 0.2881, 0.1313], ["Au", "8l", 0, 0.361, 0.3395]], "relaxed_in": "r²SCAN", "starting_structure": "a calculated one from the Alexandria database"}, "values": {"sites": {"La1": {"Vzz_1e21_V_per_m2": 2.63, "asymmetry": 0.59, "isotope": "139La", "quadrupole_coupling_size_MHz": 13.1, "highest_NQR_line_MHz": 2.71}, "La2": {"Vzz_1e21_V_per_m2": 4.19, "asymmetry": 0.99, "isotope": "139La", "quadrupole_coupling_size_MHz": 20.9, "highest_NQR_line_MHz": 4.0}, "Ag": {"Vzz_1e21_V_per_m2": -3.52, "asymmetry": 0.9}, "Au1": {"Vzz_1e21_V_per_m2": 11.0, "asymmetry": 0.21, "Vzz_axis": "along a", "isotope": "197Au", "quadrupole_coupling_size_MHz": 145, "highest_NQR_line_MHz": 73.2}, "Au2": {"Vzz_1e21_V_per_m2": 19.0, "asymmetry": 0.27, "Vzz_axis": "at 86° to its shortest bond (to Au)", "isotope": "197Au", "quadrupole_coupling_size_MHz": 252, "highest_NQR_line_MHz": 127}, "Au3": {"Vzz_1e21_V_per_m2": -15.4, "asymmetry": 0.83, "Vzz_axis": "towards a neighbouring Au", "isotope": "197Au", "quadrupole_coupling_size_MHz": 204, "highest_NQR_line_MHz": 113}}}, "ground_state": {"method": "r²SCAN", "program": "dft", "energy_above_hull_meV_per_atom": 45, "magnetic_order": "none"}, "notes_on_the_results": {"notes": ["At Au1, a coarser mesh of k-points changes the gradient by 6%.", "By Löwdin's projections in the DFT code, Au1's d orbitals hold 9.74 electrons, and dxy + dx²−y² − (dxz + dyz)/2 − dz² is −0.03, with z along the axis of Vzz; Au2's d orbitals hold 9.70 electrons, and dxy + dx²−y² − (dxz + dyz)/2 − dz² is 0.00, with z along the axis of Vzz; Au3's d orbitals hold 9.69 electrons, and dxy + dx²−y² − (dxz + dyz)/2 − dz² is 0.00, with z along the axis of Vzz. These counts move charge from anions to cations, so they compare only between sites with like neighbours, and to about 0.03 electron. A positive imbalance makes Vzz more positive, but uneven p orbitals, which aren't counted, often outweigh it.", "The gradient at Au1, Au2 and Au3 is less sure than the known error says. Those of linear gold(I) were 11 to 38% too small, and those of square-planar gold(III) up to 1.9 mm/s off, most of all where the measured one is near zero.", "At La1, La2 and Ag, a coarser mesh of k-points may change the gradient by up to a quarter, or by 0.04 × 10²¹ V/m² where it is small.", "Where the asymmetry is near 1, Vzz's sign and axis say little."]}, "run_times": {"this_property": ["r²SCAN single point with electric field gradients (14 atoms, 675 k-points): 3.2 min on 4 vCPUs (Intel Xeon).", "r²SCAN single point with electric field gradients on a coarser k-mesh as a check (14 atoms, 288 k-points): 1.7 min on 4 vCPUs (Intel Xeon).", "r²SCAN single point (14 atoms, 288 k-points): 31 s on 16 vCPUs (Intel Xeon).", "Together these used 28 vCPU-minutes."]}}